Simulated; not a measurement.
{"formula": "Sc8PTe3S3", "space_group": "R-3m", "property": "orbital make-up of the electronic states", "method": {"name": "r²SCAN, with Löwdin's projections of the states", "program": "our DFT code", "known_error": "In our tests on 61 crystals, our DFT code and VASP agreed within 0.05 eV on a centre and 1 point on a share nine times in ten, but another choice of orbitals often changes a share by 10 to 60% of itself, and typically moves a centre by 0.1 eV, or by 0.3 for an early metal's d and 0.7 for a metal's p."}, "notes": ["Our DFT code projects the states on free atoms' orbitals, made orthogonal by Löwdin's method, and our own script averages over energy, so counts and shares are approximate.", "A shell's centre is the mean energy of the middle 80% of its filled states, over all its element's atoms, and its marks are the means around their 10% and 90% points. Its count includes its share of the bonds, so a formally empty shell has one too.", "Energies are from the Fermi level, and states are counted down to −17 eV. A shell may have gaps between its marks, so its centre is a mean and needn't be a level. Weight in a distant band can pull a mark far out, and the centre too.", "Densities of states are of both spins, and are converged to about 5%, except beside narrow peaks and in dips. Those at the Fermi level are averaged over about 0.1 eV, so beside a steep edge they take in its tail.", "The rest of the states lies in shells that aren't named, such as most elements' outer s, or in no orbital, as between the atoms. Most metals' empty p shells aren't projected on, so their neighbours' counts and shares take in part of that weight.", "The d shell of Sc is wide enough to take in part of the neighbours' states, so its weight in the filled states and at the Fermi level can be too high.", "These states are calculated without spin–orbit coupling, which would split Te 5p."], "structure": {"cell": {"a": 7.645, "c": 19.636}, "sites": [["Sc", "6c", 0, 0, 0.2687], ["Sc", "18h", 0.166, 0.834, 0.0685], ["P", "3a", 0, 0, 0], ["Te", "9d", 0.5, 0, 0.5], ["S", "9e", 0.5, 0, 0]], "relaxed_in": "r²SCAN", "starting_structure": "a calculated one from the Alexandria database"}, "values": {"filled_shells": {"Sc 3d": {"electrons_per_atom": 2.0, "centre_eV": -2.68, "lower_mark_eV": -7.9, "upper_mark_eV": -0.3}, "P 3p": {"electrons_per_atom": 4.1, "centre_eV": -3.67, "lower_mark_eV": -5.3, "upper_mark_eV": -2.8}, "Te 5s": {"electrons_per_atom": 1.7, "centre_eV": -12.44, "lower_mark_eV": -12.9, "upper_mark_eV": -11.5}, "Te 5p": {"electrons_per_atom": 4.7, "centre_eV": -4.02, "lower_mark_eV": -5.7, "upper_mark_eV": -2.4}, "S 3p": {"electrons_per_atom": 4.7, "centre_eV": -5.68, "lower_mark_eV": -6.5, "upper_mark_eV": -4.4}}, "states_at_the_fermi_level_per_eV_per_atom": 0.37, "mean_states_per_eV_per_atom_in_ranges_from_the_fermi_level": {"−1.5 to 0 eV": 0.4, "−0.3 to 0 eV": 0.48, "0 to 0.3 eV": 0.36, "0 to 1.5 eV": 0.82}, "shares_at_the_fermi_level_percent": {"Sc 3d": 87, "Te 5p": 3, "S 3p": 1, "the rest": 8}, "states_at_the_fermi_level_per_eV_per_atom_of_its_element": {"Sc 3d": 0.61, "P 3p": 0.025, "Te 5s": 0.004, "Te 5p": 0.057, "S 3p": 0.028}}, "ground_state": {"method": "r²SCAN", "program": "our DFT code", "energy_above_hull_meV_per_atom": 76, "magnetic_order": "none"}, "notes_on_the_results": {"notes": ["Within 1.5 eV of the Fermi level the density of states, per eV and atom and averaged over about 0.1 eV, is highest (1.59) at the upper end of that range. Within 1.5 eV of the Fermi level it is lowest (0.012) at the lower end of that range."]}, "run_times": {"this_property": ["Our DFT code, r²SCAN single point with density of states (15 atoms, 6×6×6 k-mesh, 11×11×11 k-mesh for the density of states): 23 s on 16 vCPUs (AMD EPYC)."]}}